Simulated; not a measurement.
{"step": "SiH3* → SiH2* + H*", "face": "Ir(111)", "about": "Part of a network of reactions for the thermal atomic layer deposition of Ir on itself. The slab was cut from the crystal at rev-vdW-DF2's lattice (a = 3.859 Å), and is 11.1 Å thick, with its lowest 67% of atoms held. In rev-vdW-DF2's tests of this slab with Cl, CO and an adatom, a finer k-mesh than the energies' moved an energy of adsorption by up to 0.02 eV (1.0%), a wider cell (where the site was the same) by 0.05 eV (2.3%), and more held layers by 0.06 eV (2.9%), where the percentages are of those energies' mean size.", "method": "Plane-wave PAW DFT in our DFT code. rev-vdW-DF2 made the structures and vibrations, from starts that learned potentials proposed, and r²SCAN+rVV10, optB88-vdW and RPBE are single points on those structures. optB88-vdW is close kin to rev-vdW-DF2, so their agreement shows little, and RPBE has no dispersion, so it binds large fragments too weakly. A star marks what is adsorbed. Each fragment is alone in its cell on a clean face, where a film that grows is crowded and rough. Energies are electronic, with no zero-point energy unless they say so. The slab is Ir96, with its lowest 64 atoms held, in a cell of 1.03 nm² by 27.5 Å, with a dipole correction. Its k-mesh is 2×2 shifted for structures and 3×3 shifted for energies, which are extrapolated from a Gaussian smearing of 0.2 eV. Each energy had a search for lower electronic states. rev-vdW-DF2's also tested for a magnet, and the other methods have spin only where it found one. Wavenumbers are with the slab held still, so by the reduced mass the stretch of a bond to one of its atoms is too low, by up to about half where that atom is much the lighter. Reactants and products are each at their lowest found, and apart, from runs that aren't among those timed here. Atoms count as bonded within 1.22 times the sum of their covalent radii plus 0.1 Å, and hollows of different stacking aren't told apart.", "search": "The learned potential PET-MAD began 18 scans and 40 guesses with the bonds half made, and refined the lowest, which it also tried at 24 other places. DFT tried 1 of the lowest paths, and a lower one may exist. Moves between sites and conformers are taken to be faster than the step. One calculator jumped between all these structures, which is the likely cause of any warning on its trajectory's energy.", "known_errors": ["Against 15 barriers of small molecules on Ru, Rh, Ir and NiAl, derived from measurements (three are those of functionals that match molecular beams, one of them RPBE), the mean absolute error was 0.41 eV (46% of the mean size) in rev-vdW-DF2, 0.50 (55%) in r²SCAN+rVV10, 0.35 (39%) in optB88-vdW and 0.16 (18%) in RPBE. On average rev-vdW-DF2 put the 7 from the gas 0.56 eV (77%) too low, the 5 splittings on the surface 0.29 eV (31%) too low and the 3 recombinations 0.28 eV (22%) too high. In rev-vdW-DF2, 29 differences between them of over 0.2 eV (0.87 on average) were 58% off, and 86% had the right sign. So rev-vdW-DF2 missed our pass mark (0.2 eV and 25%, with differences under 50% off and 85% right in sign). RPBE met it. Trends between faces are barely tested. No measured case had a halogen, a precursor or a large ligand, or was on Mo or a silicide.", "A random 162 steps were searched again on PET-MAD alone, about three times as hard and from another seed. In rev-vdW-DF2 its top was over 0.1 eV lower (about 14% of a typical barrier) in 24, and that much higher in 11. Only 10 of the lower ones were converged saddles that lead to the products, and those were at most 0.5 eV lower.", "As a test of the program alone, VASP made r²SCAN+rVV10 single points on the same structures for 1099 steps of smaller fragments without spin. Its barriers differed from our DFT code's by a mean 0.004 eV (0.6% of their mean size), and by at most 0.03."], "outcome": "In DFT a rough band between a minimum of the reactants and one of the products showed no saddle above both, so the top is the highest minimum on it.", "top_above_the_reactants_eV": {"rev-vdW-DF2": 0.0, "r²SCAN+rVV10": 0.0, "optB88-vdW": 0.0, "RPBE": 0.0, "range": "0.00 eV, of values near zero (0.00 eV without RPBE)"}, "reaction_energy_eV": {"rev-vdW-DF2": -1.07, "r²SCAN+rVV10": -1.23, "optB88-vdW": -0.97, "RPBE": -0.97, "range": "0.26 eV, 25% of their mean size (0.26 eV without RPBE)", "signs": "agree"}, "rates": {"about": "By transition-state theory, at kT/h over the highest in free energy of the top and the two sides, with no tunnelling, diffusion or count of equivalent paths. Where two fragments meet, a constant is per site, and is to be multiplied by both coverages. The adsorbate's atoms vibrate harmonically on a rigid slab, with imaginary modes and those under 50 cm⁻¹ raised to that, which understates the entropy of what is loosely bound.", "°C": [200, 300, 400], "forward": {"rev-vdW-DF2_zero_point_change_to_the_top_eV": 0.0, "rev-vdW-DF2_prefactor_over_the_top_at_300_°C_per_s": "1.2e+13", "log10_rate_constant_per_s": {"rev-vdW-DF2": [13.0, 13.1, 13.1], "r²SCAN+rVV10": [13.0, 13.1, 13.1], "optB88-vdW": [13.0, 13.1, 13.1], "RPBE": [13.0, 13.1, 13.1], "range": [0.0, 0.0, 0.0], "range_without_RPBE": [0.0, 0.0, 0.0]}}, "backward": {"rev-vdW-DF2_zero_point_change_to_the_top_eV": 0.02, "rev-vdW-DF2_prefactor_over_the_top_at_300_°C_per_s": "1.0e+14", "log10_rate_constant_per_s": {"rev-vdW-DF2": [2.3, 4.4, 5.9], "r²SCAN+rVV10": [0.6, 3.0, 4.7], "optB88-vdW": [3.4, 5.3, 6.7], "RPBE": [3.4, 5.3, 6.7], "range": [2.8, 2.3, 2.0], "range_without_RPBE": [2.8, 2.3, 2.0]}}}, "in_rev-vdW-DF2": {"apart": {"SiH3*": "Si to 1 Ir", "H*": "H to 1 Ir", "SiH2*": "Si to 2 Ir"}, "along_the_path": {"before": {"eV_against_the_top_on_the_structures_mesh": 0.0, "parting_Si1–H4_Å": 1.5, "bonded": "Si to 1 Ir"}, "top": {"eV_against_the_top_on_the_structures_mesh": 0.0, "parting_Si1–H4_Å": 1.5, "bonded": "Si to 1 Ir"}, "after": {"eV_against_the_top_on_the_structures_mesh": -1.0, "parting_Si1–H4_Å": 2.85, "bonded": "Si to 2 Ir; H to 2 Ir"}}, "at_the_top": {"bonds_to_the_slab_Å": {"Si1–Ir(s)": [2.4]}, "own_bonds_Å": {"Si1–H2": 1.5, "Si1–H3": 1.5, "Si1–H4": 1.5}, "bader_charge_e": 0.43, "bader_charges_e": {"Si1": 2.36, "H2": -0.64, "H3": -0.64, "H4": -0.64}, "work_function_eV": {"clean": 5.75, "with_it": 5.72}, "d_band_centre_of_the_bonded_atoms_when_clean_eV": -2.13, "largest_move_of_a_slab_atom_Å": 0.08, "wavenumbers_cm-1": "69i 35i 62 294 477 494 848 891 895 2081 2096 2111", "structure_Å": "Si1 0.00 0.00 2.45; H2 1.19 0.52 3.19; H3 -1.21 0.75 2.93; H4 -0.20 -1.43 2.86; Ir(s) 0.33 0.22 0.08"}}, "run_times": ["a search for a fragment's poses with the learned potential PET-MAD (100 atoms): 194 s on 16 vCPUs (AMD EPYC).", "a search for a step's saddles with the learned potential PET-MAD (100 atoms): 1,083 s on 16 vCPUs (AMD EPYC).", "rev-vdW-DF2 search for a saddle and its ends in our DFT code, with the learned potential PET-MAD choosing the steps (100 atoms): 1,635 s on 16 vCPUs (AMD EPYC).", "rev-vdW-DF2 relaxation of a slab in our DFT code (96 atoms): 58 s on 16 vCPUs (AMD EPYC).", "rev-vdW-DF2 single point on a slab in our DFT code, with a search for lower electronic states, 3 runs (96 to 100 atoms): 30 to 798 s each on 16 vCPUs (AMD EPYC).", "r²SCAN+rVV10 single point on a slab in our DFT code, with a search for lower electronic states, 2 runs (96 to 100 atoms): 206 to 303 s each on 16 vCPUs (AMD EPYC).", "optB88-vdW single point on a slab in our DFT code, with a search for lower electronic states, 2 runs (96 to 100 atoms): 52 to 86 s each on 16 vCPUs (AMD EPYC).", "RPBE single point on a slab in our DFT code, with a search for lower electronic states, 2 runs (96 to 100 atoms): 39 to 83 s each on 16 vCPUs (AMD EPYC).", "rev-vdW-DF2 force constants of an adsorbate by finite differences in our DFT code (100 atoms): 491 s on 16 vCPUs (AMD EPYC)."]}